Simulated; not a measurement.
{"film": "amorphous In–Ga–Zn oxide (In:Ga:Zn = 1:1:2)", "defect": "one added H", "method": "Plane-wave PAW DFT in VASP 6.6.1, with the potentials In_d, Ga_d_GW, Zn, O and H, at 450 eV, in a periodic amorphous cell of about 72 metal atoms, made self-consistent at the one k-point (¼, ¼, ¼). Each run begins with a rough one in PBEsol, which in a charged cell gives a BRMIX warning, as it starts from neutral atoms. Every run is a single point at a structure that r²SCAN relaxed in our DFT code, in a cell that a learned potential had quenched. A defect's structure is a minimum from a search about one site. It needn't be the lowest there, nor its charge the stable one. The cell has one defect for about 100 O, and a uniform background cancels any charge. Its O are matched to the perfect film's by the least movement, which also names any vacant site, and a distance from the defect is from the nearest of that site and its H. r²SCAN and LAK are meta-GGAs, and HSE06 is a screened hybrid. A shift is a core electron's binding energy, as XPS sees it, less its element's mean in the perfect cell. An initial-state shift has no hole, and is that of the depth of r²SCAN's 1s level, for the metals too. A shift with the hole comes from the cost in total energy of taking an electron from one atom's O 1s, In 3d, Ga 2p or Zn 2p shell and out of the cell, while the valence electrons relax, without spin, and the atoms and the other core electrons are held. That cost less the 1s level's depth is set against its mean over eight O, or two atoms of that metal, drawn at random from the perfect cell, and the difference is added to the initial-state shift. A defect's cell is aligned with the perfect one on the levels of the half of the atoms that lie furthest from the defect. The atoms described are any hydroxyl's O, the nearest metal to any H on metal and, where electrons are trapped, the nearby metal or pair of metals whose spheres gain most s electrons in r²SCAN. Beside an H, those must also match the metals that hold the electrons in our DFT code. If that leaves no O or no metal, the most changed one is added, which is that within 4 Å whose 1s level the defect moves most, up or down. In, Ga and Zn count as bonded to O within 2.65, 2.35 and 2.5 Å, and to H within 2.45, 2.2 and 2.25, and H to O within 1.3.", "film's_making": "The film is modelled by 8 cubic, periodic and stoichiometric cells of 162 atoms, with no surface and no hydrogen of their own. A learned potential cooled each from a melt, at 30 K/ps from 1,900 to 700 K, at no pressure. Most compositions were cooled more slowly, but those like this one then tend to crystallise. r²SCAN relaxed the cells to zero pressure, though a cube keeps a shear stress of about 1 GPa, and aged them: it put a vacancy (neutral, and +2) or a proton at each O, or a hydride beside each metal atom, relaxed, undid that and relaxed again, and kept any form that was over 0.04 eV lower with no O–O or metal–metal bond. A wider search can still find lower ones. A sputtered or ALD film isn't made so, and its structure may differ.", "known_errors": "An initial-state shift can have the wrong sign beside a defect: in our first 450 or so defects, r²SCAN's hole added 0.4 to 1.0 eV at a hydroxyl, and took 0.3 to 1.0 eV from a metal with trapped electrons, 0.2 ± 0.1 from a hydride's metal and 0.1 ± 0.2 from an O beside a vacancy. Beside a charged defect that was alone, with no free carriers, the shifts would be roughly 0.2 eV higher for each positive charge and lower for each negative one, which can be 100% of them, and that isn't added. The few drawn atoms leave the zero of the shifts with a hole unsure by about 0.04 eV, or 8% of a shift of 0.5 eV. In five defects' cells, a cutoff of 600 eV or four k-points moved r²SCAN's shifts by at most 0.01 eV, or 2% of their mean size. Between gases, such shifts were within about 5% of those of PySCF with all electrons, though each metal had only two or three gases. No larger cell was tried, and no second code has repeated a film.", "lab_check": "Against hydroxyls' measured O 1s shifts in eight crystalline hydroxides and oxyhydroxides, r²SCAN's were 14% (0.16 eV) off on average, mostly too small, which passes our bar of 25%. LAK's and HSE06's were 12% off. In amorphous InGaZnO₄, ZnGa₂O₄ and ZnAl₂O₄, seven separations of O 1s from a metal's line, less the same in that metal's own oxide, were 92% (0.23 eV) off in r²SCAN, which misses that bar, though the sources themselves scatter by 0.1 to 0.3 eV. The shifts of metal–metal bonds in GaSe and InSe had the right sign and were 33% too small, but are too few for a test. No shift at a vacancy or a hydride was checked.", "series": "XPS shifts: added H atoms in amorphous In–Ga–Zn oxide (In:Ga:Zn = 1:1:2)", "cell": {"name": "cell 2, site 153", "atoms_with_no_defect": "In18 Ga18 Zn36 O90", "side_Å": 12.79, "film's_density_g/cm³": 5.67}, "charge": "−1", "hydrogen_is": "H on metal", "atoms_within_4_Å_of_the_defect_or_described_below,_by_their_numbers_in_this_cell,_xyz_in_Å": "H 162: 0.00 0.00 0.00; In 10: 0.16 -1.63 0.69; In 8: 0.51 1.83 -0.44; O 95: 0.20 0.76 -2.28; O 128: -1.54 1.88 0.15; O 136: 1.67 -1.78 -1.12; O 76: 2.06 -0.84 1.56; O 90: -1.14 -0.85 2.33; O 123: 0.57 1.92 1.89; In 13: -1.44 1.16 2.22; O 116: -1.39 -2.59 -0.51; Zn 59: 2.93 -0.52 -0.27; Zn 47: 0.84 -0.97 -2.76; O 153: 2.63 1.50 -0.43; Zn 56: -1.67 0.38 -2.63; In 14: 2.04 0.71 2.91; O 91: -3.57 -0.54 0.50; O 129: -1.11 -1.41 -3.38; O 120: 0.48 -3.44 1.60; Zn 43: -1.02 -3.06 -2.27", "about_this_form": ["This form came from a search for H on metal, which usually isn't the lowest at this charge: in r²SCAN a hydroxyl beside a metal–metal bond is often lower.", "The film doesn't go back once this defect is undone, so its changes include a lasting rearrangement."], "atoms": [{"line": "O 1s of atom 128", "is": "the most changed O within 4 Å", "neighbours_(and_how_many_O_each_metal_has)": "Ga at 1.81 Å (4 O), In at 2.13 Å (5 O), In at 2.19 Å (5 O)", "from_the_defect_Å": 2.43, "in_the_perfect_film": "Ga at 1.86 Å (4 O), Zn at 2.12 Å (5 O), In at 2.18 Å (5 O), In at 2.23 Å (5 O)", "moved_from_there_Å": 0.56, "initial-state_shift_in_r²SCAN_eV": -0.45, "of_which_the_change_from_the_perfect_film_eV": -0.58, "shift_with_the_hole_eV": {"r²SCAN": -0.54, "LAK": -0.55, "HSE06": -0.54}}, {"line": "In 3d of atom 10", "is": "the nearest metal to an H on metal", "neighbours": "O at 2.05, 2.19, 2.23, 2.24 and 2.37 Å; H at 1.78 Å; nearest metal Zn at 3.14 Å", "from_the_defect_Å": 1.78, "in_the_perfect_film": "O at 2.08, 2.13, 2.17, 2.17 and 2.21 Å; nearest metal Zn at 3.13 Å", "moved_from_there_Å": 0.09, "initial-state_shift_in_r²SCAN_eV": -0.66, "of_which_the_change_from_the_perfect_film_eV": -0.32, "shift_with_the_hole_eV": {"r²SCAN": -0.79, "LAK": -0.84, "HSE06": -0.84}}], "other_atoms_within_4_Å": {"columns": "the atom (and its neighbours), its distance from the defect in Å, its initial-state shift in r²SCAN, and the change in that from the perfect film, in eV", "rows": ["In 8 (5 O and 1 H, was 5 O) 1.94 -0.13 -0.20", "O 95 (InZn3, was InZn2) 2.41 -0.30 -0.13", "O 136 (InZn3) 2.69 -0.35 -0.06", "O 76 (In2Zn2) 2.71 -0.55 -0.24", "O 90 (In2Zn) 2.73 -0.74 -0.34", "O 123 (In3Zn, was In2Zn2) 2.75 -0.37 0.28", "In 13 (5 O) 2.89 -0.15 -0.02", "O 116 (In2Zn) 2.99 -0.59 -0.18", "Zn 59 (4 O, was 5 O) 2.99 -0.16 0.02", "Zn 47 (4 O) 3.04 -0.09 -0.33", "O 153 (InGaZn2) 3.06 0.32 0.06", "Zn 56 (4 O) 3.14 -0.16 0.14", "In 14 (6 O) 3.62 0.01 0.12", "O 91 (InGaZn) 3.65 -0.41 0.02", "O 129 (InZn3) 3.82 0.01 0.03", "O 120 (InGaZn) 3.83 -0.62 0.10", "Zn 43 (4 O) 3.95 -0.15 -0.18"]}, "initial-state_shifts_in_r²SCAN_of_the_cell's_90_O": {"mean_change_from_the_perfect_film_of_the_11_within_4_Å_eV": -0.09, "greatest_eV": {"here": 1.1, "at_the_same_sites_in_the_perfect_film": 0.83}, "number_over_+0.8_eV": {"here": 3, "at_the_same_sites_in_the_perfect_film": 2}}, "rough_addition_to_the_shifts_beside_the_defect_if_it_were_alone,_with_no_background_or_free_carriers,_as_a_point_charge_in_the_film's_calculated_static_permittivity_eV": -0.23, "mean_seconds_for_one_hole_on_16_vCPUs,_with_the_last_two_starting_from_r²SCAN's_orbitals": {"the start in PBEsol": 233, "r²SCAN": 381, "LAK": 454, "HSE06": 2373}, "run_times": ["r²SCAN ground state, with core levels and field gradients, in VASP, 2 runs (162 to 163 atoms): 608 to 677 s each on 16 vCPUs (AMD EPYC, Intel Xeon).", "single points with a core hole in r²SCAN, then LAK, then HSE06, in VASP, 2 runs (163 atoms): 2,792 to 4,092 s each on 16 vCPUs (AMD EPYC, Intel Xeon).", "LAK ground state, with core levels and field gradients, in VASP (163 atoms): 737 s on 16 vCPUs (AMD EPYC).", "HSE06 ground state, with core levels and field gradients, in VASP (163 atoms): 2,389 s on 16 vCPUs (Intel Xeon)."]}